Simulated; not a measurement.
{"conductor": "NiAl (CsCl type)", "space_group": "Pm-3m (221)", "shape": "a free-standing (111) film with both faces ending in Al", "atoms_in_the_bare_cut's_repeat": "Al5Ni4", "cover_on_the_upper_face": "Cl", "nominal_thickness_nm_at_r²SCAN's_lattice": 0.74, "series": ["The (111) films of NiAl (CsCl type) with both faces ending in Al, with Cl on the upper face", "Covers on the 0.74 nm (111) film of NiAl (CsCl type) with both faces ending in Al"], "about": "The ballistic conductance counts the channels that are open along the current, with the atoms at rest. It's the most that this perfect periodic structure could pass, with ideal contacts, and isn't a resistivity: a real line conducts far less once it's longer than a mean free path, and roughness can scatter its surface's states most.", "method": "Plane-wave PAW DFT in VASP, in r²SCAN, PBEsol and RPBE, at 450 eV, with the datasets Al, Cl and Ni, about 13 Å of vacuum and no dipole correction. The structure is r²SCAN's, and in PBEsol and RPBE it's scaled evenly to that method's own bulk volume, without being relaxed again. The self-consistent run, which gives the work function, has a Gaussian smearing of 0.06 eV, and k-points that span 60 Å or more. In its fixed potential we took the bands and their slopes at 649 k-points in r²SCAN, on a mesh that is 3 times as fine near the Fermi level. Our own script then continued each level linearly across its cell of that mesh, found the chemical potential at 300 K, and averaged the number of open channels over the electrons' energies. The bulk's values are calculated likewise, along the same direction. The nominal thickness is that of a layer that holds the conductor's atoms at the bulk's mean volume for an atom. The adsorption energy is over the bare film and half of a molecule of Cl2, at 0 K and with no zero-point energy, so a negative one binds. 1 fΩ m² is 10⁻¹⁵ Ω m², and one quantum is 77.5 µS.", "structure_found_by": "It's a flat cut through the crystal. It keeps r²SCAN's bulk lattice along its plane, in the shortest repeat. PBEsol relaxed all its atoms, both as cut and from a shaken start with no symmetry. The shaken one ended no lower, to within 5 meV, so r²SCAN then relaxed the other. Longer repeats and other packings weren't searched, so it needn't be the lowest form, and a real film might reconstruct or break up. One Cl atom in each repeat was then set on the upper face at 6 places in turn, and the whole film was shaken and relaxed in PBEsol. Those ended up to 0.00 eV apart, and r²SCAN relaxed the lowest, in any symmetry that it nearly had and that cost it no energy. Other coverages, other orders and starts beneath the face weren't tried. The cover has one atom in each repeat of the bare film, or 7.1 per nm². It's perfectly ordered, so it changes the bands but scatters nothing. Its atoms lie 4.0 Å apart, in rows that are 3.5 Å apart and run at 60° to [10-1] and 30° to [1-21]. r²SCAN's relaxation has 0.1 eV of smearing, and k-points that span 40 Å or more. With those it also tried a start with parallel moments and one with mixed signs. No moment of 0.1 μB stayed that lowers the cell by 3 meV, so the final runs start with no spin.", "tests": "Our sums gave free electrons' exact conductance within 1% in one, two and three dimensions, but they can miscount at a node or a small gap, usually upwards, unless the mesh there is very fine. Several metals' bulk conductances are within about 1% of those that a second code, our DFT code, gave by another method, and CoSi's and CuAl2's within 3%. A finer mesh moved most tested bulks' by at most about 1%. In seven films, of Cu, Ru, Mo, NiAl, MoP, CoSi and NbAs, a cutoff of 600 eV, 5 Å more vacuum, denser k-points or a finer mesh for the bands moved r²SCAN's conductance by at most 1.1%, its excess energy by 0.4% and its work function by 0.03 eV (0.7%). ", "lab_check": "The conductance hasn't been checked against measurements. The work functions missed our check, on 24 clean faces of ten elements, in films of 1.5 nm or more, against Derry, Kern and Worth's recommended values (as arXiv:1902.07811 quotes them). On average r²SCAN's were 0.28 eV (5.9%) off, PBEsol's 0.20 eV (4.2%) and RPBE's 0.41 eV (8.7%), mostly too low, where our mark was 5%. Their changes between faces were 38 to 43% off, against a mark of 35%, though about 89% had the right sign.", "results": {"r²SCAN": {"ballistic_conductance_along": {"[10-1]": {"in_quanta_of_2e2_over_h_per_nm_of_width": 8.18, "per_area_of_the_cross_section_per_fOhm_m2": 0.852, "the_bulk's_per_fOhm_m2": 1.03, "over_the_bulk's": 0.829, "over_the_bare_film's": 0.905, "quanta_with_the_chemical_potential_shifted_by_eV": {"-0.2": 7.17, "-0.1": 8.19, "+0.1": 9.37, "+0.2": 10.5}, "conductivity_over_the_bulk's_if_all_states_had_one_lifetime": 0.779}, "[1-21]": {"in_quanta_of_2e2_over_h_per_nm_of_width": 8.38, "per_area_of_the_cross_section_per_fOhm_m2": 0.874, "the_bulk's_per_fOhm_m2": 1.05, "over_the_bulk's": 0.835, "over_the_bare_film's": 0.929, "quanta_with_the_chemical_potential_shifted_by_eV": {"-0.2": 7.34, "-0.1": 8.29, "+0.1": 9.63, "+0.2": 10.8}, "conductivity_over_the_bulk's_if_all_states_had_one_lifetime": 0.779}}, "density_of_states_at_the_chemical_potential_per_eV_and_atom_of_the_conductor": 0.49, "the_bulk's_density_of_states": 0.391, "mean_of_the_two_faces'_work_functions_eV": 5.24, "adsorption_energy_eV_per_atom": -2.57}, "PBEsol": {"lengths_scaled_by": 1.0003, "ballistic_conductance_along": {"[10-1]": {"in_quanta_of_2e2_over_h_per_nm_of_width": 8.54, "per_area_of_the_cross_section_per_fOhm_m2": 0.889, "the_bulk's_per_fOhm_m2": 1.03, "over_the_bulk's": 0.862, "over_the_bare_film's": 0.892, "quanta_with_the_chemical_potential_shifted_by_eV": {"-0.2": 7.15, "-0.1": 8.25, "+0.1": 9.64, "+0.2": 10.6}, "conductivity_over_the_bulk's_if_all_states_had_one_lifetime": 0.788}, "[1-21]": {"in_quanta_of_2e2_over_h_per_nm_of_width": 8.78, "per_area_of_the_cross_section_per_fOhm_m2": 0.914, "the_bulk's_per_fOhm_m2": 1.05, "over_the_bulk's": 0.872, "over_the_bare_film's": 0.922, "quanta_with_the_chemical_potential_shifted_by_eV": {"-0.2": 7.34, "-0.1": 8.36, "+0.1": 9.9, "+0.2": 10.9}, "conductivity_over_the_bulk's_if_all_states_had_one_lifetime": 0.788}}, "density_of_states_at_the_chemical_potential_per_eV_and_atom_of_the_conductor": 0.545, "the_bulk's_density_of_states": 0.401, "mean_of_the_two_faces'_work_functions_eV": 5.16, "adsorption_energy_eV_per_atom": -2.32}, "RPBE": {"lengths_scaled_by": 1.0186, "ballistic_conductance_along": {"[10-1]": {"in_quanta_of_2e2_over_h_per_nm_of_width": 8.64, "per_area_of_the_cross_section_per_fOhm_m2": 0.884, "the_bulk's_per_fOhm_m2": 0.997, "over_the_bulk's": 0.887, "over_the_bare_film's": 0.887, "quanta_with_the_chemical_potential_shifted_by_eV": {"-0.2": 6.77, "-0.1": 8.24, "+0.1": 9.7, "+0.2": 10.4}, "conductivity_over_the_bulk's_if_all_states_had_one_lifetime": 0.802}, "[1-21]": {"in_quanta_of_2e2_over_h_per_nm_of_width": 8.87, "per_area_of_the_cross_section_per_fOhm_m2": 0.908, "the_bulk's_per_fOhm_m2": 1.01, "over_the_bulk's": 0.895, "over_the_bare_film's": 0.918, "quanta_with_the_chemical_potential_shifted_by_eV": {"-0.2": 6.94, "-0.1": 8.35, "+0.1": 9.95, "+0.2": 10.7}, "conductivity_over_the_bulk's_if_all_states_had_one_lifetime": 0.802}}, "density_of_states_at_the_chemical_potential_per_eV_and_atom_of_the_conductor": 0.585, "the_bulk's_density_of_states": 0.425, "mean_of_the_two_faces'_work_functions_eV": 5.13, "adsorption_energy_eV_per_atom": -2.23}}, "agreement_on_the_conductance_per_area": {"[10-1]": {"range_across_methods_as_percent_of_their_mean": 4, "it_is": "below the bulk's in every method"}, "[1-21]": {"range_across_methods_as_percent_of_their_mean": 5, "it_is": "below the bulk's in every method"}}, "inside_the_film": {"about": "In r²SCAN. The shares of the conductance along [10-1] weigh each state by its projections on the atoms' spheres, which favour d orbitals.", "layers": 9, "spacings_of_the_top_layers_in_the_bulk_and_here_A": [[0.826, 1.046], [0.826, 0.496], [0.826, 0.957]], "the_cover": {"atoms_per_nm2": 7.1, "height_over_the_conductor's_highest_atom_A": 2.08, "bonds_within_1.25_times_its_shortest_A": {"Al": [2.08]}, "percent_of_the_conductance": 1.6}, "percent_of_the_conductance_by_layer_from_the_top": [["Al", 2.0], ["Ni", 18.7], ["Al", 2.4], ["Ni", 23.2], ["Al", 1.8], ["Ni", 25.6], ["Al", 2.6], ["Ni", 18.5], ["Al", 3.7]]}, "structure_in_r²SCAN": {"repeat_A": [[4.0469, 0.0, 0.0], [2.0234, 3.5047, 0.0]], "currents'_directions": {"[10-1]": [1.0, 0.0, 0.0], "[1-21]": [0.0, -1.0, 0.0]}, "atoms_A": [["Al", 2.151, 1.319, 7.47], ["Ni", 4.174, 2.487, 8.257], ["Al", 0.127, 0.15, 8.944], ["Ni", 2.151, 1.319, 9.932], ["Al", 4.174, 2.487, 10.637], ["Ni", 0.127, 0.15, 11.5], ["Al", 2.151, 1.319, 12.457], ["Ni", 4.174, 2.487, 12.952], ["Al", 0.127, 0.15, 13.999], ["Cl", 0.127, 0.15, 16.083]]}, "run_times": ["r²SCAN relaxation of a bulk crystal, in VASP, 4 runs (1 to 2 atoms): 11 to 28 s each on 16 vCPUs (AMD EPYC).", "r²SCAN bands of a bulk crystal, in VASP (2 atoms): 209 s on 16 vCPUs (AMD EPYC).", "PBEsol relaxation of a bulk crystal, in VASP, 4 runs (1 to 2 atoms): 6 to 8 s each on 16 vCPUs (AMD EPYC).", "PBEsol bands of a bulk crystal, in VASP (2 atoms): 84 s on 16 vCPUs (AMD EPYC).", "RPBE relaxation of a bulk crystal, in VASP, 4 runs (1 to 2 atoms): 6 to 10 s each on 16 vCPUs (AMD EPYC).", "RPBE bands of a bulk crystal, in VASP (2 atoms): 85 s on 16 vCPUs (AMD EPYC).", "PBEsol relaxation of a film, in VASP, 9 runs (9 to 10 atoms): 27 to 682 s each on 16 vCPUs (AMD EPYC, Intel Xeon).", "r²SCAN relaxation of a film, in VASP, 2 runs (9 to 10 atoms): 112 to 140 s each on 16 vCPUs (AMD EPYC).", "r²SCAN single point of a film, in VASP, 5 runs (9 to 10 atoms): 95 to 279 s each on 16 vCPUs (AMD EPYC, Intel Xeon).", "r²SCAN bands of a film, in VASP, 2 runs (9 to 10 atoms): 1,631 to 2,198 s each on 16 vCPUs (AMD EPYC, Intel Xeon).", "r²SCAN single point of a bulk crystal, in VASP, 2 runs (1 to 2 atoms): 20 to 50 s each on 16 vCPUs (AMD EPYC, Intel Xeon).", "PBEsol bands of a film, in VASP, 2 runs (9 to 10 atoms): 1,044 to 1,213 s each on 16 vCPUs (AMD EPYC, Intel Xeon).", "PBEsol single point of a bulk crystal, in VASP, 2 runs (1 to 2 atoms): 5 to 26 s each on 16 vCPUs (AMD EPYC, Intel Xeon).", "RPBE bands of a film, in VASP, 2 runs (9 to 10 atoms): 677 to 1,139 s each on 16 vCPUs (AMD EPYC, Intel Xeon).", "RPBE single point of a bulk crystal, in VASP, 2 runs (1 to 2 atoms): 25 to 37 s each on 16 vCPUs (AMD EPYC, Intel Xeon).", "PBEsol relaxation of a film, in VASP, which ended unfinished, 5 runs (10 atoms): 957 to 1,478 s each on 16 vCPUs (AMD EPYC, Intel Xeon).", "r²SCAN relaxation of a molecule, in VASP, 2 runs (2 atoms): 20 to 36 s each on 16 vCPUs (Intel Xeon).", "r²SCAN single point of a molecule, in VASP (2 atoms): 18 s on 16 vCPUs (AMD EPYC).", "PBEsol single point of a film, in VASP (9 atoms): 51 s on 16 vCPUs (Intel Xeon).", "PBEsol relaxation of a molecule, in VASP, 2 runs (2 atoms): 10 to 11 s each on 16 vCPUs (Intel Xeon).", "PBEsol single point of a molecule, in VASP (2 atoms): 6 s on 16 vCPUs (Intel Xeon).", "RPBE single point of a film, in VASP (9 atoms): 43 s on 16 vCPUs (Intel Xeon).", "RPBE relaxation of a molecule, in VASP, 2 runs (2 atoms): 8 to 14 s each on 16 vCPUs (AMD EPYC).", "RPBE single point of a molecule, in VASP (2 atoms): 9 s on 16 vCPUs (AMD EPYC)."]}